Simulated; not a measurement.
{"formula": "Rb2CO3", "space_group": "P2_1/c", "property": "refractive index and optical absorption", "method": {"name": "r²SCAN by independent particles, moved to HSE06's gap, without excitons, local fields, phonons or spin–orbit coupling", "program": "dft", "known_error": "In our tests on 54 crystals with direct gaps over 1.2 eV, it missed the refractive index measured below the gap by 3% on average, while Abbe numbers were about a quarter too high, and absorption near the edge was often only half the measured."}, "notes": ["The remaining notes are on the crystal's structure and ground state.", "The gap in r²SCAN is typically 20 to 30% too narrow, by our tests."], "values": {"refractive_index_at_long_wavelengths": 1.55, "electronic_permittivity": 2.39, "refractive_index_at_589_nm": 1.56, "refractive_index_at_589_nm_by_polarisation": {"at 30° from c": 1.5, "along b": 1.58, "at 21° from a": 1.59}, "birefringence_at_long_wavelengths": 0.092, "birefringence_at_589_nm": 0.097, "abbe_number": 66, "onset_of_direct_absorption_at_1_per_μm_eV": 6.82, "onset_above_band_gap_eV": 1.51, "onset_of_direct_absorption_at_10_per_μm_eV": 8.0, "direct_absorption_at_589_nm_per_μm": 0, "efficiency_of_an_ideal_solar_cell_0.5_μm_thick_by_direct_absorption_percent": 0.0}, "structure": {"cell": {"a": 5.866, "b": 10.044, "c": 7.399, "beta": 98.32}, "sites": [["Rb", "4e", 0.2371, 0.2258, 0.474], ["Rb", "4e", 0.2596, 0.5824, 0.3102], ["C", "4e", 0.2521, 0.5823, 0.7401], ["O", "4e", 0.089, 0.6332, 0.8177], ["O", "4e", 0.2379, 0.0397, 0.1826], ["O", "4e", 0.4301, 0.6528, 0.7164]], "relaxed_in": "r²SCAN", "starting_structure": "a measured one from the Crystallography Open Database"}, "ground_state": {"method": "r²SCAN", "program": "dft", "energy_above_hull_meV_per_atom": 0, "magnetic_order": "none"}, "notes_on_the_results": {"notes": ["Every transition is moved up by 1.15 eV, which makes the least direct gap 5.31 eV, as in HSE06. That is also its band gap.", "The transition across r²SCAN's least direct gap, at Γ, is forbidden or nearly so: its Kane energy 2|p|²/m is under 0.01 eV. No transition at that point up to 3.0 eV higher has a mean Kane energy of 1 eV.", "Direct absorption that is under 1 per μm, but can still matter in a thick piece, begins at the least direct gap of 5.31 eV.", "Some polarisation reaches 1 per μm at 6.77 eV, and at 7.11 eV all of them do, a spread of 0.34 eV. The first polarisation lies along b and the last at 30° from c, 90° apart.", "Up to 12 eV, the mean ε₂, smoothed, has peaks of 5.2 at 8.7 eV and 1.6 at 10.2 eV.", "The onsets share the error of HSE06's gap. In our tests on crystals other than halides to which it gave 4 to 6 eV, HSE06 missed 14 measured band gaps by 0.4 eV on average, nearly always too narrow, and 28 edges of absorption by as much, either way."]}, "run_times": {"this_property": ["HSE06 single point with band energies (24 atoms, 12 k-points, bands at 5 k-points): 25 s on 16 vCPUs (AMD EPYC).", "r²SCAN single point with independent-particle optics, 2 runs (24 atoms, 40 k-points): 25 s (1 k-point for the optics, 47 empty bands) and 8.0 min (86 empty bands) on 4 vCPUs (AMD EPYC).", "Together these used 40 vCPU-minutes."]}}